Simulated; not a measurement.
{"formula": "Ti4Ru3Ir", "space_group": "Pmmm", "property": "optical response and colour of a metal", "method": {"name": "r²SCAN", "program": "dft", "known_error": "In our tests on 21 metals, its reflectance near 633 nm missed the measured one by 4 percentage points in the median, but by 19 to 28 in copper, TiN and AuAl₂, and in an earlier test by 38 in VN."}, "notes": ["The spectrum is that of independent particles, without local fields or spin–orbit coupling. The free electrons' damping isn't calculated, but taken as 0.1 eV. The transitions between bands are smeared by 0.1 eV, and their lifetimes, which would smooth peaks and dips, are left out.", "A reflectance is a flat surface's at normal incidence, and the colour is that of its mirror reflection in daylight. They and ε are means over polarisations. The film is free-standing and has that mean ε, and the sunlight is AM1.5G. The sphere is far smaller than the wavelength, and a value for a range is a mean over photon energy.", "The lowest plasmon is taken as the first energy at which ε₁ rises through zero with an ε₂ under 2, or under 5 if that zero is sharp. The strongest peak of energy loss can lie far higher. Over 8 eV ε₁ often grazes zero, so the plasmon can be many eV wide, and another zero could have counted. Its energy hasn't been tested against measurement."], "structure": {"cell": {"a": 3.092, "b": 4.331, "c": 8.654}, "sites": [["Ti", "1a", 0, 0, 0], ["Ti", "1c", 0, 0, 0.5], ["Ti", "2r", 0, 0.5, 0.246], ["Ru", "1f", 0.5, 0.5, 0], ["Ru", "2s", 0.5, 0, 0.2513], ["Ir", "1h", 0.5, 0.5, 0.5]], "relaxed_in": "r²SCAN", "starting_structure": "a calculated one from the Alexandria database"}, "values": {"unscreened_plasma_energy_of_free_electrons_eV": 4.16, "least_unscreened_plasma_energy_over_polarisations_eV": 3.58, "polarisation_of_plasmon_and_onset": "along a", "lowest_plasmon_eV": 11.12, "interband_onset_eV": null, "reflectance_percent": {"450 nm": 62, "550 nm": 56, "633 nm": 57, "650 nm": 57}, "permittivity_at_633_nm": {"ε1": 21, "ε2": 34}, "interband_ε2": {"0.5 eV": 41, "0.75 eV": 30, "1 eV": 22, "1.25 eV": 19, "1.5 eV": 20, "2 eV": 34, "3 eV": 28, "5 eV": 15}, "colour_CIELAB": {"L*": 80, "a*": 2, "b*": -3, "C*": 4}, "sunlight_absorbed_by_an_opaque_piece_percent": 44, "daylight_through_a_10_nm_film_percent": 12, "width_of_hyperbolic_range_eV": 0.0, "absorption_of_a_small_sphere_in_water_um2_per_um3": {"400 to 700 nm": 6.8, "700 to 1350 nm": 3.6}, "mean_interband_ε2_from_800_to_2500_nm": 25}, "ground_state": {"method": "r²SCAN", "program": "dft", "energy_above_hull_meV_per_atom": 10, "magnetic_order": "none"}, "notes_on_the_results": {"notes": ["The free electrons' plasma energy is 4.16 eV (4.7 along a, 4.1 along b and 3.6 along c). The plasmon is given for light polarised along a, where the crystal conducts best. That polarisation's ε₁ first rises through zero at 0.99 eV, but with an ε₂ of 25 that is too damped to count as a plasmon. The lowest zero that is sharp, or has little loss, is the plasmon at 11.12 eV.", "Up to 8 eV, the mean ε₂ of the transitions between bands has a local peak of 38 at 2.7 eV. For light polarised along a, the ε₂ of the transitions between bands is already over 1 at 0.3 eV, the lowest energy that is looked at, so no onset is given. A clear window, in which it stays under 1 just above the plasmon, is looked for only where the plasmon lies under 5 eV.", "At 633 nm, depending on the polarisation, it reflects 55% along a, 58% along b and 58% along c, a contrast of 3 points.", "Between 0.5 and 5 eV, a small sphere of it in water absorbs with its most prominent peak at 1.12 eV, where its cross-section for each volume is 4.0 μm² per μm³ and ε is 5.2 + 22i for the polarisation that absorbs most. By 5 eV that cross-section has risen further, to 31. The sphere's plasmon needs ε₁ near −3.5 and a small ε₂.", "From 2.81 eV to 3.34 eV, ε₁ is negative for one polarisation and positive for another, and that is the widest of several such stretches. But to count as hyperbolic it has to be larger in size than ε₂ in both, and no such range is 0.05 eV wide. Within that stretch it comes nearest at 3.20 eV, where ε is 1.3 + 26i along a, −0.62 + 24i along b and −1.4 + 24i along c."]}, "run_times": {"this_property": ["r²SCAN single point with independent-particle optics (8 atoms, 512 k-points, 137 bands, k·p interpolation between the k-points): 92 s on 4 vCPUs (AMD EPYC)."]}}